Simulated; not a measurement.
{"material": "amorphous Ho₀.₈Zr₀.₂O₁.₃₇N₀.₁₅ on GaN", "family": "amorphous insulators on GaN and silicon carbide", "design": {"channel": "GaN", "host": "Ho", "guest": "Zr", "share": 0.2, "nitrogen": 0.1}, "what": "one periodic stack of amorphous Ho₀.₈Zr₀.₂O₁.₃₇N₀.₁₅ and GaN(0001), with two interfaces", "formula": "Ga120Ho33Zr8H18N127O64", "method": "Quenched from the melt with the learned potential PET-MAD, and partly relaxed in r²SCAN (our DFT code) with the channel's inner planes held. The barriers use this stack's line-up, HSE06 edges for the channel, and dielectric-dependent PBE0 edges for the vibrating glass. The channel is two mirrored halves, whose backs are capped with hydrogen and face each other across a gap.", "check_against_measurements": {"summary": "Barriers for holes were compared with 18 photoemission values from three groups, mostly of simple oxides on GaN. A change of insulator within one group's values was 0.63 eV off, against 1.03 eV for predicting no change, but among the metal oxides alone it was hardly better than predicting no change. Barriers for electrons failed the same check (1.6 eV off, no better than no change), and oxynitrides, the interface's own dipole and the other properties are unchecked.", "properties": {"barrier for holes": {"bar": "missed, with an error in a change of 0.63 eV, where 0.5 was allowed and predicting no change gives 1.03", "least_change_taken_as_resolved": "0.65 eV"}}, "failed": {"barrier for electrons": "an error in a change of 1.63 eV, against a bar of 0.50 and 1.60 for predicting no change"}}, "caveats": ["The learned potential treated Ho as Y. DFT has Ho with its 4f shell in the core, so the edges leave out any 4f levels.", "The hybrid's gaps of these glasses can miss those of real films by about 2 eV either way. Silica's is 9.9 eV against a measured 8.9 (Afanas'ev and Stesmans, 2000), and MgO's barriers on GaN are 2.3 eV for holes and 0.1 for electrons, against a measured 1.2 and 2.8 (Supardan and colleagues, 2019)."], "caution": "Some of these results are doubtful; see the notes after them.", "quench_ps": 13.8, "barriers_ev": {"electrons": 1.506, "holes": 0.117}, "r2scan_gap_at_one_k_point_ev": 1.641, "largest_force_left_ev_angstrom": 0.043, "structure_from_learned_potential": {"lattice_angstrom": [[9.567, 5.524, 0.0], [-9.567, 5.524, 0.0], [0.0, 0.0, 46.083]], "sites_fractional": [["Ga", 0.0012, 0.5026, 0.6078], ["Ga", 0.1662, 0.8328, 0.6093], ["Ga", 0.0003, 0.0013, 0.6085], ["Ga", 0.1667, 0.333, 0.6069], ["Ga", 0.3333, 0.6654, 0.609], ["Ga", 0.3362, 0.1691, 0.612], ["Ga", 0.5064, 0.503, 0.6081], ["Ga", 0.6715, 0.8397, 0.6123], ["Ga", 0.498, 0.9982, 0.6003], ["Ga", 0.6762, 0.322, 0.6098], ["Ga", 0.8327, 0.664, 0.61], ["Ga", 0.8255, 0.1821, 0.6094], ["N", 0.17, 0.6692, 0.5946], ["N", 0.3315, 0.0009, 0.5954], ["N", 0.1706, 0.1664, 0.5949], ["N", 0.3367, 0.5015, 0.5946], ["N", 0.5018, 0.8317, 0.5961], ["N", 0.5075, 0.3323, 0.5974], ["N", 0.6705, 0.6745, 0.5952], ["N", 0.8332, 0.0101, 0.5974], ["N", 0.6597, 0.16, 0.5901], ["N", 0.8319, 0.4977, 0.5946], ["N", 0.9997, 0.8324, 0.5951], ["N", 0.0, 0.3354, 0.5946], ["Ga", 0.1669, 0.667, 0.5524], ["Ga", 0.3308, 0.0004, 0.552], ["Ga", 0.1673, 0.1662, 0.5527], ["Ga", 0.334, 0.5002, 0.5523], ["Ga", 0.5008, 0.831, 0.5521], ["Ga", 0.5013, 0.3327, 0.5537], ["Ga", 0.6678, 0.6682, 0.553], ["Ga", 0.8328, 0.0015, 0.5537], ["Ga", 0.6678, 0.1679, 0.5495], ["Ga", 0.8328, 0.4999, 0.5526], ["Ga", 0.9995, 0.8326, 0.5528], ["Ga", 0.9997, 0.3335, 0.5523], ["N", 0.0, 0.5, 0.5386], ["N", 0.1667, 0.8333, 0.5386], ["N", 0.0, 0.0, 0.5386], ["N", 0.1667, 0.3333, 0.5386], ["N", 0.3333, 0.6667, 0.5386], ["N", 0.3333, 0.1667, 0.5386], ["N", 0.5, 0.5, 0.5386], ["N", 0.6667, 0.8333, 0.5386], ["N", 0.5, 0.0, 0.5386], ["N", 0.6667, 0.3333, 0.5386], ["N", 0.8333, 0.6667, 0.5386], ["N", 0.8333, 0.1667, 0.5386], ["Ga", 0.0, 0.5, 0.4961], ["Ga", 0.1667, 0.8333, 0.4961], ["Ga", 0.0, 0.0, 0.4961], ["Ga", 0.1667, 0.3333, 0.4961], ["Ga", 0.3333, 0.6667, 0.4961], ["Ga", 0.3333, 0.1667, 0.4961], ["Ga", 0.5, 0.5, 0.4961], ["Ga", 0.6667, 0.8333, 0.4961], ["Ga", 0.5, 0.0, 0.4961], ["Ga", 0.6667, 0.3333, 0.4961], ["Ga", 0.8333, 0.6667, 0.4961], ["Ga", 0.8333, 0.1667, 0.4961], ["N", 0.1667, 0.6667, 0.4822], ["N", 0.3333, 1.0, 0.4822], ["N", 0.1667, 0.1667, 0.4822], ["N", 0.3333, 0.5, 0.4822], ["N", 0.5, 0.8333, 0.4822], ["N", 0.5, 0.3333, 0.4822], ["N", 0.6667, 0.6667, 0.4822], ["N", 0.8333, 1.0, 0.4822], ["N", 0.6667, 0.1667, 0.4822], ["N", 0.8333, 0.5, 0.4822], ["N", 0.0, 0.8333, 0.4822], ["N", 1.0, 0.3333, 0.4822], ["Ga", 0.1667, 0.6667, 0.4398], ["Ga", 0.3333, 1.0, 0.4398], ["Ga", 0.1667, 0.1667, 0.4398], ["Ga", 0.3333, 0.5, 0.4398], ["Ga", 0.5, 0.8333, 0.4398], ["Ga", 0.5, 0.3333, 0.4398], ["Ga", 0.6667, 0.6667, 0.4398], ["Ga", 0.8333, 1.0, 0.4398], ["Ga", 0.6667, 0.1667, 0.4398], ["Ga", 0.8333, 0.5, 0.4398], ["Ga", 0.0, 0.8333, 0.4398], ["Ga", 1.0, 0.3333, 0.4398], ["N", 0.0, 0.5, 0.4259], ["N", 0.1667, 0.8333, 0.4259], ["N", 0.0, 0.0, 0.4259], ["N", 0.1667, 0.3333, 0.4259], ["N", 0.3333, 0.6667, 0.4259], ["N", 0.3333, 0.1667, 0.4259], ["N", 0.5, 0.5, 0.4259], ["N", 0.6667, 0.8333, 0.4259], ["N", 0.5, 0.0, 0.4259], ["N", 0.6667, 0.3333, 0.4259], ["N", 0.8333, 0.6667, 0.4259], ["N", 0.8333, 0.1667, 0.4259], ["Ga", 0.0, 0.5, 0.3834], ["Ga", 0.1667, 0.8333, 0.3834], ["Ga", 0.0, 0.0, 0.3834], ["Ga", 0.1667, 0.3333, 0.3834], ["Ga", 0.3333, 0.6667, 0.3834], ["Ga", 0.3333, 0.1667, 0.3834], ["Ga", 0.5, 0.5, 0.3834], ["Ga", 0.6667, 0.8333, 0.3834], ["Ga", 0.5, 0.0, 0.3834], ["Ga", 0.6667, 0.3333, 0.3834], ["Ga", 0.8333, 0.6667, 0.3834], ["Ga", 0.8333, 0.1667, 0.3834], ["N", 0.1667, 0.6667, 0.3695], ["N", 0.3333, 1.0, 0.3695], ["N", 0.1667, 0.1667, 0.3695], ["N", 0.3333, 0.5, 0.3695], ["N", 0.5, 0.8333, 0.3695], ["N", 0.5, 0.3333, 0.3695], ["N", 0.6667, 0.6667, 0.3695], ["N", 0.8333, 1.0, 0.3695], ["N", 0.6667, 0.1667, 0.3695], ["N", 0.8333, 0.5, 0.3695], ["N", 0.0, 0.8333, 0.3695], ["N", 1.0, 0.3333, 0.3695], ["H", 0.3333, 1.0, 0.3474], ["H", 0.1667, 0.1667, 0.3474], ["H", 0.3333, 0.5, 0.3474], ["H", 0.5, 0.8333, 0.3474], ["H", 0.6667, 0.6667, 0.3474], ["H", 0.6667, 0.1667, 0.3474], ["H", 0.8333, 0.5, 0.3474], ["H", 0.0, 0.8333, 0.3474], ["H", 1.0, 0.3333, 0.3474], ["Ga", 0.0047, 0.5044, 0.9982], ["Ga", 0.1622, 0.828, 0.9993], ["Ga", 0.0049, 0.0033, 0.0022], ["Ga", 0.1645, 0.3319, 0.9997], ["Ga", 0.3392, 0.6727, 0.999], ["Ga", 0.3365, 0.1735, 0.0026], ["Ga", 0.4979, 0.4979, 0.9975], ["Ga", 0.6713, 0.835, 0.9988], ["Ga", 0.509, 0.0011, 0.0001], ["Ga", 0.6662, 0.3331, 0.9979], ["Ga", 0.833, 0.6657, 0.0074], ["Ga", 0.8326, 0.1596, 0.9991], ["N", 0.1703, 0.6674, 0.0136], ["N", 0.335, 0.9993, 0.0122], ["N", 0.1687, 0.1705, 0.0155], ["N", 0.3331, 0.5013, 0.0127], ["N", 0.5059, 0.8345, 0.0141], ["N", 0.5051, 0.3387, 0.0145], ["N", 0.6645, 0.6649, 0.013], ["N", 0.8351, 0.9977, 0.0149], ["N", 0.6712, 0.17, 0.0133], ["N", 0.8353, 0.4992, 0.0132], ["N", 0.0002, 0.8328, 0.0149], ["N", 0.9973, 0.3329, 0.0127], ["Ga", 0.1674, 0.6664, 0.056], ["Ga", 0.3339, 0.9996, 0.0557], ["Ga", 0.1672, 0.168, 0.0572], ["Ga", 0.3333, 0.5001, 0.0555], ["Ga", 0.5005, 0.8333, 0.0562], ["Ga", 0.5015, 0.335, 0.0563], ["Ga", 0.6641, 0.6664, 0.0566], ["Ga", 0.833, 0.9999, 0.0566], ["Ga", 0.6676, 0.1674, 0.0558], ["Ga", 0.8336, 0.4975, 0.0566], ["Ga", 0.0018, 0.8348, 0.0575], ["Ga", 0.9996, 0.3331, 0.0555], ["N", 0.0, 0.5, 0.0702], ["N", 0.1667, 0.8333, 0.0702], ["N", 0.0, 0.0, 0.0702], ["N", 0.1667, 0.3333, 0.0702], ["N", 0.3333, 0.6667, 0.0702], ["N", 0.3333, 0.1667, 0.0702], ["N", 0.5, 0.5, 0.0702], ["N", 0.6667, 0.8333, 0.0702], ["N", 0.5, 0.0, 0.0702], ["N", 0.6667, 0.3333, 0.0702], ["N", 0.8333, 0.6667, 0.0702], ["N", 0.8333, 0.1667, 0.0702], ["Ga", 0.0, 0.5, 0.1127], ["Ga", 0.1667, 0.8333, 0.1127], ["Ga", 0.0, 0.0, 0.1127], ["Ga", 0.1667, 0.3333, 0.1127], ["Ga", 0.3333, 0.6667, 0.1127], ["Ga", 0.3333, 0.1667, 0.1127], ["Ga", 0.5, 0.5, 0.1127], ["Ga", 0.6667, 0.8333, 0.1127], ["Ga", 0.5, 0.0, 0.1127], ["Ga", 0.6667, 0.3333, 0.1127], ["Ga", 0.8333, 0.6667, 0.1127], ["Ga", 0.8333, 0.1667, 0.1127], ["N", 0.1667, 0.6667, 0.1266], ["N", 0.3333, 1.0, 0.1266], ["N", 0.1667, 0.1667, 0.1266], ["N", 0.3333, 0.5, 0.1266], ["N", 0.5, 0.8333, 0.1266], ["N", 0.5, 0.3333, 0.1266], ["N", 0.6667, 0.6667, 0.1266], ["N", 0.8333, 1.0, 0.1266], ["N", 0.6667, 0.1667, 0.1266], ["N", 0.8333, 0.5, 0.1266], ["N", 0.0, 0.8333, 0.1266], ["N", 1.0, 0.3333, 0.1266], ["Ga", 0.1667, 0.6667, 0.1691], ["Ga", 0.3333, 1.0, 0.1691], ["Ga", 0.1667, 0.1667, 0.1691], ["Ga", 0.3333, 0.5, 0.1691], ["Ga", 0.5, 0.8333, 0.1691], ["Ga", 0.5, 0.3333, 0.1691], ["Ga", 0.6667, 0.6667, 0.1691], ["Ga", 0.8333, 1.0, 0.1691], ["Ga", 0.6667, 0.1667, 0.1691], ["Ga", 0.8333, 0.5, 0.1691], ["Ga", 0.0, 0.8333, 0.1691], ["Ga", 1.0, 0.3333, 0.1691], ["N", 0.0, 0.5, 0.183], ["N", 0.1667, 0.8333, 0.183], ["N", 0.0, 0.0, 0.183], ["N", 0.1667, 0.3333, 0.183], ["N", 0.3333, 0.6667, 0.183], ["N", 0.3333, 0.1667, 0.183], ["N", 0.5, 0.5, 0.183], ["N", 0.6667, 0.8333, 0.183], ["N", 0.5, 0.0, 0.183], ["N", 0.6667, 0.3333, 0.183], ["N", 0.8333, 0.6667, 0.183], ["N", 0.8333, 0.1667, 0.183], ["Ga", 0.0, 0.5, 0.2254], ["Ga", 0.1667, 0.8333, 0.2254], ["Ga", 0.0, 0.0, 0.2254], ["Ga", 0.1667, 0.3333, 0.2254], ["Ga", 0.3333, 0.6667, 0.2254], ["Ga", 0.3333, 0.1667, 0.2254], ["Ga", 0.5, 0.5, 0.2254], ["Ga", 0.6667, 0.8333, 0.2254], ["Ga", 0.5, 0.0, 0.2254], ["Ga", 0.6667, 0.3333, 0.2254], ["Ga", 0.8333, 0.6667, 0.2254], ["Ga", 0.8333, 0.1667, 0.2254], ["N", 0.1667, 0.6667, 0.2393], ["N", 0.3333, 1.0, 0.2393], ["N", 0.1667, 0.1667, 0.2393], ["N", 0.3333, 0.5, 0.2393], ["N", 0.5, 0.8333, 0.2393], ["N", 0.5, 0.3333, 0.2393], ["N", 0.6667, 0.6667, 0.2393], ["N", 0.8333, 1.0, 0.2393], ["N", 0.6667, 0.1667, 0.2393], ["N", 0.8333, 0.5, 0.2393], ["N", 0.0, 0.8333, 0.2393], ["N", 1.0, 0.3333, 0.2393], ["H", 0.3333, 1.0, 0.2615], ["H", 0.1667, 0.1667, 0.2615], ["H", 0.3333, 0.5, 0.2615], ["H", 0.5, 0.8333, 0.2615], ["H", 0.6667, 0.6667, 0.2615], ["H", 0.6667, 0.1667, 0.2615], ["H", 0.8333, 0.5, 0.2615], ["H", 0.0, 0.8333, 0.2615], ["H", 1.0, 0.3333, 0.2615], ["Ho", 0.2565, 0.1397, 0.7475], ["O", 0.6736, 0.8503, 0.6536], ["O", 0.3345, 0.5627, 0.8617], ["O", 0.3357, 0.1582, 0.6519], ["O", 0.9505, 0.8897, 0.8457], ["Ho", 0.7639, 0.1131, 0.6775], ["Ho", 0.7186, 0.1657, 0.8148], ["O", 0.1398, 0.4229, 0.8087], ["O", 0.6545, 0.6263, 0.7559], ["O", 0.4116, 0.7676, 0.756], ["O", 0.4764, 0.6366, 0.8015], ["O", 0.904, 0.4074, 0.8367], ["Ho", 0.0913, 0.6759, 0.9216], ["O", 0.0256, 0.0136, 0.9629], ["O", 0.9917, 0.6413, 0.7015], ["Zr", 0.8718, 0.9813, 0.9348], ["Ho", 0.9116, 0.9794, 0.7344], ["N", 0.9991, 0.8143, 0.752], ["O", 0.0127, 0.9379, 0.9069], ["O", 0.7935, 0.461, 0.756], ["O", 0.9236, 0.62, 0.8892], ["O", 0.5598, 0.0323, 0.6947], ["Zr", 0.5167, 0.349, 0.9319], ["Zr", 0.2791, 0.5991, 0.7866], ["O", 0.25, 0.2588, 0.8461], ["Ho", 0.3784, 0.055, 0.6878], ["O", 0.0061, 0.993, 0.6481], ["Zr", 0.3923, 0.9349, 0.7964], ["O", 0.0119, 0.5165, 0.9586], ["O", 0.9568, 0.1428, 0.698], ["O", 0.8195, 0.298, 0.7071], ["Ho", 0.3393, 0.9979, 0.9447], ["Ho", 0.4221, 0.023, 0.875], ["Ho", 0.1446, 0.167, 0.6749], ["O", 0.3098, 0.848, 0.91], ["Ho", 0.1021, 0.417, 0.8584], ["O", 0.144, 0.8217, 0.9599], ["Ho", 0.0214, 0.3428, 0.7284], ["O", 0.733, 0.8748, 0.902], ["O", 0.2919, 0.8221, 0.7022], ["Ho", 0.03, 0.1913, 0.7965], ["N", 0.7554, 0.2558, 0.6424], ["Ho", 0.1739, 0.765, 0.7437], ["O", 0.6891, 0.8404, 0.959], ["O", 0.1707, 0.5099, 0.6982], ["Ho", 0.9971, 0.8607, 0.8007], ["O", 0.4816, 0.2353, 0.7222], ["O", 0.1663, 0.0193, 0.7048], ["Ho", 0.7713, 0.0979, 0.8798], ["Ho", 0.6671, 0.241, 0.7451], ["Ho", 0.4414, 0.4366, 0.8681], ["N", 0.8212, 0.6512, 0.6506], ["Ho", 0.5123, 0.7566, 0.8474], ["O", 0.5583, 0.3815, 0.8348], ["Ho", 0.292, 0.5015, 0.9349], ["O", 0.5541, 0.1642, 0.7882], ["O", 0.5073, 0.6235, 0.7043], ["N", 0.9805, 0.1613, 0.906], ["O", 0.1807, 0.8335, 0.6498], ["O", 0.1504, 0.324, 0.9591], ["Ho", 0.6297, 0.8305, 0.7761], ["O", 0.6222, 0.4709, 0.8973], ["Ho", 0.7559, 0.4067, 0.8709], ["Zr", 0.5006, 0.4403, 0.729], ["Ho", 0.0066, 0.8306, 0.6747], ["O", 0.5465, 0.9175, 0.8818], ["Ho", 0.063, 0.0822, 0.8674], ["O", 0.6532, 0.3396, 0.9586], ["Zr", 0.1659, 0.6574, 0.6738], ["O", 0.8296, 0.7938, 0.7039], ["O", 0.5131, 0.5274, 0.6477], ["O", 0.8564, 0.6322, 0.8058], ["Ho", 0.9542, 0.5024, 0.794], ["O", 0.6957, 0.9387, 0.7332], ["N", 0.3926, 0.1546, 0.9079], ["O", 0.1156, 0.536, 0.7562], ["O", 0.1659, 0.0929, 0.7933], ["N", 0.2124, 0.7294, 0.799], ["O", 0.6386, 0.6578, 0.8496], ["O", 0.3643, 0.6922, 0.9588], ["Zr", 0.832, 0.6435, 0.7361], ["O", 0.3338, 0.0097, 0.8308], ["Ho", 0.1838, 0.1649, 0.9308], ["O", 0.3343, 0.3664, 0.9097], ["Ho", 0.3323, 0.4919, 0.6737], ["O", 0.3192, 0.9786, 0.7585], ["O", 0.9269, 0.1605, 0.8422], ["Ho", 0.5276, 0.8498, 0.9303], ["O", 0.5207, 0.9961, 0.9597], ["O", 0.6357, 0.1738, 0.8563], ["O", 0.1243, 0.4965, 0.9058], ["O", 0.3268, 0.6669, 0.6497], ["O", 0.0101, 0.5261, 0.6475], ["Ho", 0.4932, 0.821, 0.712], ["Ho", 0.377, 0.2129, 0.8133], ["O", 0.8647, 0.9524, 0.7835], ["Zr", 0.6749, 0.6774, 0.6726], ["O", 0.428, 0.351, 0.7699], ["Ho", 0.9463, 0.3207, 0.9344], ["O", 0.0799, 0.1971, 0.7499], ["O", 0.8638, 0.2597, 0.7752], ["O", 0.3402, 0.1881, 0.963], ["O", 0.835, 0.1285, 0.9594], ["N", 0.5684, 0.9295, 0.8113], ["O", 0.1738, 0.3321, 0.6464], ["Ho", 0.8291, 0.749, 0.8808], ["O", 0.4815, 0.4885, 0.9576], ["Ho", 0.6336, 0.5539, 0.8048], ["Ho", 0.8178, 0.4532, 0.6738], ["O", 0.8053, 0.2882, 0.9003], ["O", 0.6755, 0.5062, 0.7023], ["O", 0.3117, 0.3372, 0.7085]]}, "structure_after_r2scan": {"lattice_angstrom": [[9.567, 5.524, 0.0], [-9.567, 5.524, 0.0], [0.0, 0.0, 46.083]], "sites_fractional": [["Ga", 0.9996, 0.5021, 0.6086], ["Ga", 0.1643, 0.8322, 0.6099], ["Ga", 0.9988, 0.0003, 0.6092], ["Ga", 0.1651, 0.3319, 0.6077], ["Ga", 0.3316, 0.6649, 0.6096], ["Ga", 0.334, 0.1679, 0.6129], ["Ga", 0.5039, 0.5019, 0.6089], ["Ga", 0.6697, 0.8384, 0.6124], ["Ga", 0.4976, 0.9985, 0.601], ["Ga", 0.674, 0.3212, 0.6104], ["Ga", 0.8304, 0.6631, 0.6109], ["Ga", 0.8239, 0.1812, 0.61], ["N", 0.1684, 0.6687, 0.595], ["N", 0.3303, 0.0004, 0.5958], ["N", 0.1691, 0.1656, 0.5953], ["N", 0.3347, 0.5007, 0.595], ["N", 0.5001, 0.8311, 0.5962], ["N", 0.5052, 0.3315, 0.5977], ["N", 0.6684, 0.6728, 0.5955], ["N", 0.832, 0.0092, 0.5976], ["N", 0.6597, 0.1602, 0.5904], ["N", 0.8307, 0.497, 0.595], ["N", 0.998, 0.8317, 0.5955], ["N", 0.9987, 0.3351, 0.595], ["Ga", 0.1667, 0.6669, 0.5528], ["Ga", 0.3307, 0.0005, 0.5524], ["Ga", 0.1672, 0.1662, 0.5531], ["Ga", 0.3337, 0.5001, 0.5528], ["Ga", 0.5006, 0.831, 0.5524], ["Ga", 0.501, 0.3326, 0.5541], ["Ga", 0.6677, 0.6679, 0.5533], ["Ga", 0.8329, 0.0016, 0.554], ["Ga", 0.6676, 0.1678, 0.5499], ["Ga", 0.8327, 0.5, 0.553], ["Ga", 0.999, 0.8324, 0.5532], ["Ga", 0.9997, 0.3336, 0.5527], ["N", 0.0, 0.5, 0.5386], ["N", 0.1667, 0.8333, 0.5386], ["N", 0.0, 0.0, 0.5386], ["N", 0.1667, 0.3333, 0.5386], ["N", 0.3333, 0.6667, 0.5386], ["N", 0.3333, 0.1667, 0.5386], ["N", 0.5, 0.5, 0.5386], ["N", 0.6667, 0.8333, 0.5386], ["N", 0.5, 0.0, 0.5386], ["N", 0.6667, 0.3333, 0.5386], ["N", 0.8333, 0.6667, 0.5386], ["N", 0.8333, 0.1667, 0.5386], ["Ga", 0.0, 0.5, 0.4961], ["Ga", 0.1667, 0.8333, 0.4961], ["Ga", 0.0, 0.0, 0.4961], ["Ga", 0.1667, 0.3333, 0.4961], ["Ga", 0.3333, 0.6667, 0.4961], ["Ga", 0.3333, 0.1667, 0.4961], ["Ga", 0.5, 0.5, 0.4961], ["Ga", 0.6667, 0.8333, 0.4961], ["Ga", 0.5, 0.0, 0.4961], ["Ga", 0.6667, 0.3333, 0.4961], ["Ga", 0.8333, 0.6667, 0.4961], ["Ga", 0.8333, 0.1667, 0.4961], ["N", 0.1667, 0.6667, 0.4822], ["N", 0.3333, 1.0, 0.4822], ["N", 0.1667, 0.1667, 0.4822], ["N", 0.3333, 0.5, 0.4822], ["N", 0.5, 0.8333, 0.4822], ["N", 0.5, 0.3333, 0.4822], ["N", 0.6667, 0.6667, 0.4822], ["N", 0.8333, 1.0, 0.4822], ["N", 0.6667, 0.1667, 0.4822], ["N", 0.8333, 0.5, 0.4822], ["N", 0.0, 0.8333, 0.4822], ["N", 1.0, 0.3333, 0.4822], ["Ga", 0.1667, 0.6667, 0.4398], ["Ga", 0.3333, 1.0, 0.4398], ["Ga", 0.1667, 0.1667, 0.4398], ["Ga", 0.3333, 0.5, 0.4398], ["Ga", 0.5, 0.8333, 0.4398], ["Ga", 0.5, 0.3333, 0.4398], ["Ga", 0.6667, 0.6667, 0.4398], ["Ga", 0.8333, 1.0, 0.4398], ["Ga", 0.6667, 0.1667, 0.4398], ["Ga", 0.8333, 0.5, 0.4398], ["Ga", 0.0, 0.8333, 0.4398], ["Ga", 1.0, 0.3333, 0.4398], ["N", 0.0, 0.5, 0.4259], ["N", 0.1667, 0.8333, 0.4259], ["N", 0.0, 0.0, 0.4259], ["N", 0.1667, 0.3333, 0.4259], ["N", 0.3333, 0.6667, 0.4259], ["N", 0.3333, 0.1667, 0.4259], ["N", 0.5, 0.5, 0.4259], ["N", 0.6667, 0.8333, 0.4259], ["N", 0.5, 0.0, 0.4259], ["N", 0.6667, 0.3333, 0.4259], ["N", 0.8333, 0.6667, 0.4259], ["N", 0.8333, 0.1667, 0.4259], ["Ga", 0.0, 0.5, 0.3834], ["Ga", 0.1667, 0.8333, 0.3834], ["Ga", 0.0, 0.0, 0.3834], ["Ga", 0.1667, 0.3333, 0.3834], ["Ga", 0.3333, 0.6667, 0.3834], ["Ga", 0.3333, 0.1667, 0.3834], ["Ga", 0.5, 0.5, 0.3834], ["Ga", 0.6667, 0.8333, 0.3834], ["Ga", 0.5, 0.0, 0.3834], ["Ga", 0.6667, 0.3333, 0.3834], ["Ga", 0.8333, 0.6667, 0.3834], ["Ga", 0.8333, 0.1667, 0.3834], ["N", 0.1667, 0.6667, 0.3695], ["N", 0.3333, 1.0, 0.3695], ["N", 0.1667, 0.1667, 0.3695], ["N", 0.3333, 0.5, 0.3695], ["N", 0.5, 0.8333, 0.3695], ["N", 0.5, 0.3333, 0.3695], ["N", 0.6667, 0.6667, 0.3695], ["N", 0.8333, 1.0, 0.3695], ["N", 0.6667, 0.1667, 0.3695], ["N", 0.8333, 0.5, 0.3695], ["N", 0.0, 0.8333, 0.3695], ["N", 1.0, 0.3333, 0.3695], ["H", 0.3333, 1.0, 0.3474], ["H", 0.1667, 0.1667, 0.3474], ["H", 0.3333, 0.5, 0.3474], ["H", 0.5, 0.8333, 0.3474], ["H", 0.6667, 0.6667, 0.3474], ["H", 0.6667, 0.1667, 0.3474], ["H", 0.8333, 0.5, 0.3474], ["H", 0.0, 0.8333, 0.3474], ["H", 1.0, 0.3333, 0.3474], ["Ga", 0.0038, 0.5033, 0.998], ["Ga", 0.161, 0.8267, 0.9991], ["Ga", 0.0035, 0.0028, 0.0014], ["Ga", 0.1633, 0.331, 0.9993], ["Ga", 0.3384, 0.6716, 0.9985], ["Ga", 0.3346, 0.1721, 0.002], ["Ga", 0.4962, 0.4966, 0.9973], ["Ga", 0.6706, 0.8353, 0.9985], ["Ga", 0.5072, 0.0004, 0.9998], ["Ga", 0.6645, 0.3328, 0.998], ["Ga", 0.8323, 0.6654, 0.0068], ["Ga", 0.8322, 0.1599, 0.9989], ["N", 0.1699, 0.6667, 0.0136], ["N", 0.3338, 0.9985, 0.0122], ["N", 0.1674, 0.1695, 0.0152], ["N", 0.3319, 0.5005, 0.0126], ["N", 0.5046, 0.8339, 0.0138], ["N", 0.5029, 0.3371, 0.0144], ["N", 0.6636, 0.6645, 0.0128], ["N", 0.8345, 0.9976, 0.0146], ["N", 0.6697, 0.1691, 0.0131], ["N", 0.8344, 0.4988, 0.0132], ["N", 0.9996, 0.8328, 0.0146], ["N", 0.997, 0.3324, 0.0128], ["Ga", 0.1675, 0.6663, 0.0557], ["Ga", 0.3338, 0.9996, 0.0554], ["Ga", 0.1669, 0.168, 0.0568], ["Ga", 0.3329, 0.5, 0.0553], ["Ga", 0.5003, 0.8332, 0.0559], ["Ga", 0.501, 0.3347, 0.0561], ["Ga", 0.6639, 0.6663, 0.0563], ["Ga", 0.833, 0.9999, 0.0563], ["Ga", 0.6674, 0.1671, 0.0556], ["Ga", 0.8335, 0.4976, 0.0564], ["Ga", 0.0016, 0.8348, 0.0572], ["Ga", 0.9995, 0.3329, 0.0554], ["N", 0.0, 0.5, 0.0702], ["N", 0.1667, 0.8333, 0.0702], ["N", 0.0, 0.0, 0.0702], ["N", 0.1667, 0.3333, 0.0702], ["N", 0.3333, 0.6667, 0.0702], ["N", 0.3333, 0.1667, 0.0702], ["N", 0.5, 0.5, 0.0702], ["N", 0.6667, 0.8333, 0.0702], ["N", 0.5, 0.0, 0.0702], ["N", 0.6667, 0.3333, 0.0702], ["N", 0.8333, 0.6667, 0.0702], ["N", 0.8333, 0.1667, 0.0702], ["Ga", 0.0, 0.5, 0.1127], ["Ga", 0.1667, 0.8333, 0.1127], ["Ga", 0.0, 0.0, 0.1127], ["Ga", 0.1667, 0.3333, 0.1127], ["Ga", 0.3333, 0.6667, 0.1127], ["Ga", 0.3333, 0.1667, 0.1127], ["Ga", 0.5, 0.5, 0.1127], ["Ga", 0.6667, 0.8333, 0.1127], ["Ga", 0.5, 0.0, 0.1127], ["Ga", 0.6667, 0.3333, 0.1127], ["Ga", 0.8333, 0.6667, 0.1127], ["Ga", 0.8333, 0.1667, 0.1127], ["N", 0.1667, 0.6667, 0.1266], ["N", 0.3333, 1.0, 0.1266], ["N", 0.1667, 0.1667, 0.1266], ["N", 0.3333, 0.5, 0.1266], ["N", 0.5, 0.8333, 0.1266], ["N", 0.5, 0.3333, 0.1266], ["N", 0.6667, 0.6667, 0.1266], ["N", 0.8333, 1.0, 0.1266], ["N", 0.6667, 0.1667, 0.1266], ["N", 0.8333, 0.5, 0.1266], ["N", 0.0, 0.8333, 0.1266], ["N", 1.0, 0.3333, 0.1266], ["Ga", 0.1667, 0.6667, 0.1691], ["Ga", 0.3333, 1.0, 0.1691], ["Ga", 0.1667, 0.1667, 0.1691], ["Ga", 0.3333, 0.5, 0.1691], ["Ga", 0.5, 0.8333, 0.1691], ["Ga", 0.5, 0.3333, 0.1691], ["Ga", 0.6667, 0.6667, 0.1691], ["Ga", 0.8333, 1.0, 0.1691], ["Ga", 0.6667, 0.1667, 0.1691], ["Ga", 0.8333, 0.5, 0.1691], ["Ga", 0.0, 0.8333, 0.1691], ["Ga", 1.0, 0.3333, 0.1691], ["N", 0.0, 0.5, 0.183], ["N", 0.1667, 0.8333, 0.183], ["N", 0.0, 0.0, 0.183], ["N", 0.1667, 0.3333, 0.183], ["N", 0.3333, 0.6667, 0.183], ["N", 0.3333, 0.1667, 0.183], ["N", 0.5, 0.5, 0.183], ["N", 0.6667, 0.8333, 0.183], ["N", 0.5, 0.0, 0.183], ["N", 0.6667, 0.3333, 0.183], ["N", 0.8333, 0.6667, 0.183], ["N", 0.8333, 0.1667, 0.183], ["Ga", 0.0, 0.5, 0.2254], ["Ga", 0.1667, 0.8333, 0.2254], ["Ga", 0.0, 0.0, 0.2254], ["Ga", 0.1667, 0.3333, 0.2254], ["Ga", 0.3333, 0.6667, 0.2254], ["Ga", 0.3333, 0.1667, 0.2254], ["Ga", 0.5, 0.5, 0.2254], ["Ga", 0.6667, 0.8333, 0.2254], ["Ga", 0.5, 0.0, 0.2254], ["Ga", 0.6667, 0.3333, 0.2254], ["Ga", 0.8333, 0.6667, 0.2254], ["Ga", 0.8333, 0.1667, 0.2254], ["N", 0.1667, 0.6667, 0.2393], ["N", 0.3333, 1.0, 0.2393], ["N", 0.1667, 0.1667, 0.2393], ["N", 0.3333, 0.5, 0.2393], ["N", 0.5, 0.8333, 0.2393], ["N", 0.5, 0.3333, 0.2393], ["N", 0.6667, 0.6667, 0.2393], ["N", 0.8333, 1.0, 0.2393], ["N", 0.6667, 0.1667, 0.2393], ["N", 0.8333, 0.5, 0.2393], ["N", 0.0, 0.8333, 0.2393], ["N", 1.0, 0.3333, 0.2393], ["H", 0.3333, 1.0, 0.2615], ["H", 0.1667, 0.1667, 0.2615], ["H", 0.3333, 0.5, 0.2615], ["H", 0.5, 0.8333, 0.2615], ["H", 0.6667, 0.6667, 0.2615], ["H", 0.6667, 0.1667, 0.2615], ["H", 0.8333, 0.5, 0.2615], ["H", 0.0, 0.8333, 0.2615], ["H", 1.0, 0.3333, 0.2615], ["Ho", 0.2462, 0.1392, 0.7484], ["O", 0.6692, 0.8448, 0.6533], ["O", 0.3349, 0.5653, 0.8628], ["O", 0.3295, 0.1544, 0.6528], ["O", 0.9442, 0.8891, 0.8458], ["Ho", 0.7574, 0.1177, 0.6793], ["Ho", 0.7079, 0.1642, 0.815], ["O", 0.1356, 0.4212, 0.809], ["O", 0.6467, 0.6241, 0.7569], ["O", 0.4068, 0.7672, 0.7563], ["O", 0.4728, 0.64, 0.8026], ["O", 0.909, 0.414, 0.8387], ["Ho", 0.0908, 0.6712, 0.9216], ["O", 0.023, 0.0121, 0.9622], ["O", 0.9861, 0.6387, 0.7018], ["Zr", 0.8708, 0.9844, 0.9339], ["Ho", 0.9018, 0.9776, 0.7345], ["N", 0.9912, 0.8097, 0.7527], ["O", 0.0116, 0.9433, 0.9061], ["O", 0.787, 0.4605, 0.7578], ["O", 0.9192, 0.6209, 0.8911], ["O", 0.5527, 0.0308, 0.6956], ["Zr", 0.5128, 0.3458, 0.9316], ["Zr", 0.2735, 0.5993, 0.787], ["O", 0.2422, 0.2628, 0.8475], ["Ho", 0.3731, 0.057, 0.6897], ["O", 0.0046, 0.9913, 0.6488], ["Zr", 0.3848, 0.9363, 0.797], ["O", 0.0112, 0.5137, 0.9586], ["O", 0.9499, 0.1416, 0.6984], ["O", 0.815, 0.299, 0.7082], ["Ho", 0.3344, 0.993, 0.9439], ["Ho", 0.4186, 0.0223, 0.8749], ["Ho", 0.1376, 0.1654, 0.6759], ["O", 0.3043, 0.8465, 0.9095], ["Ho", 0.102, 0.4128, 0.8583], ["O", 0.1423, 0.8175, 0.9598], ["Ho", 0.017, 0.3441, 0.7289], ["O", 0.7303, 0.8736, 0.9017], ["O", 0.2855, 0.8226, 0.7031], ["Ho", 0.0171, 0.1907, 0.7961], ["N", 0.7492, 0.254, 0.6433], ["Ho", 0.1674, 0.7646, 0.7445], ["O", 0.687, 0.8429, 0.9588], ["O", 0.167, 0.5092, 0.6989], ["Ho", 0.9878, 0.8619, 0.8007], ["O", 0.4746, 0.2334, 0.7233], ["O", 0.1601, 0.019, 0.7056], ["Ho", 0.7653, 0.0994, 0.8798], ["Ho", 0.6632, 0.2451, 0.7463], ["Ho", 0.4394, 0.4386, 0.8683], ["N", 0.8187, 0.6501, 0.6516], ["Ho", 0.5102, 0.7578, 0.8479], ["O", 0.5473, 0.3823, 0.8343], ["Ho", 0.2888, 0.497, 0.9345], ["O", 0.5486, 0.1657, 0.7884], ["O", 0.5016, 0.6239, 0.7046], ["N", 0.975, 0.1628, 0.9054], ["O", 0.1724, 0.8291, 0.6502], ["O", 0.1494, 0.3223, 0.9587], ["Ho", 0.6216, 0.8299, 0.7765], ["O", 0.6181, 0.4678, 0.8971], ["Ho", 0.7574, 0.4081, 0.872], ["Zr", 0.4926, 0.4375, 0.7296], ["Ho", 0.0031, 0.8305, 0.6759], ["O", 0.5438, 0.9189, 0.8824], ["Ho", 0.0528, 0.0835, 0.8666], ["O", 0.65, 0.3398, 0.9589], ["Zr", 0.1617, 0.6571, 0.6744], ["O", 0.8247, 0.7931, 0.7044], ["O", 0.5077, 0.5244, 0.6484], ["O", 0.8517, 0.6323, 0.8076], ["Ho", 0.9512, 0.5042, 0.7955], ["O", 0.6881, 0.9371, 0.7337], ["N", 0.3914, 0.1518, 0.908], ["O", 0.1079, 0.5359, 0.7568], ["O", 0.1539, 0.0934, 0.794], ["N", 0.2077, 0.7286, 0.8], ["O", 0.6352, 0.659, 0.8504], ["O", 0.3629, 0.6887, 0.9582], ["Zr", 0.8242, 0.641, 0.737], ["O", 0.3304, 0.0152, 0.8311], ["Ho", 0.1818, 0.1609, 0.9296], ["O", 0.3327, 0.3626, 0.9098], ["Ho", 0.3274, 0.4906, 0.6743], ["O", 0.3071, 0.9775, 0.7596], ["O", 0.9185, 0.1584, 0.8423], ["Ho", 0.5263, 0.8485, 0.9303], ["O", 0.5145, 0.9921, 0.9595], ["O", 0.6327, 0.1769, 0.8567], ["O", 0.1213, 0.4934, 0.9057], ["O", 0.3222, 0.6645, 0.6503], ["O", 0.0056, 0.5224, 0.6483], ["Ho", 0.4863, 0.8197, 0.7126], ["Ho", 0.3652, 0.2147, 0.8137], ["O", 0.8558, 0.9497, 0.7835], ["Zr", 0.6699, 0.6762, 0.6731], ["O", 0.4131, 0.3452, 0.7698], ["Ho", 0.9446, 0.32, 0.9337], ["O", 0.0694, 0.1947, 0.7501], ["O", 0.8583, 0.2608, 0.7765], ["O", 0.3344, 0.1823, 0.9625], ["O", 0.8355, 0.131, 0.9595], ["N", 0.5621, 0.9316, 0.8117], ["O", 0.1709, 0.3301, 0.647], ["Ho", 0.8286, 0.7511, 0.8808], ["O", 0.4764, 0.4849, 0.9578], ["Ho", 0.6313, 0.5585, 0.8063], ["Ho", 0.8154, 0.4551, 0.6746], ["O", 0.7966, 0.2857, 0.9014], ["O", 0.67, 0.5035, 0.7031], ["O", 0.3042, 0.3354, 0.7088]]}, "definitions": "The barrier for holes is the channel's valence edge less the insulator's, and that for electrons is the insulator's conduction edge less the channel's. By our own rule, the glass's valence edge passes over one filled level for every 20 anions, which in oxides usually puts it 0.2 to 0.7 eV under the highest, and with nitrogen can put it further. Its conduction edge passes over up to as many empty levels that are spread over fewer than ten atoms.", "notes_on_the_results": {"known_limit": "Against 12 measured cases on GaN and SiC, ten of this method's conduction edges were within about 0.8 eV, as often high as low. MgO's was about 3 eV too low, and that of an oxide of Al and Ti 1.5 eV too high. So a change in the barrier for electrons between insulators was no better than predicting none. Where our DFT code holds a lanthanide's 4f shell in the core, it uses pslibrary's PAW files with an added f projector. That projector was set by agreement with VASP, so a repeat in VASP isn't wholly independent. "}, "run_times": ["r²SCAN and HSE06 on the channel's crystal in our DFT code (4 atoms): 11 s on 16 vCPUs (Intel Xeon).", "melt, quench and vibrations of the glass with PET-MAD, 6 runs (101 atoms): 1,975 to 2,127 s each on 4 vCPUs (AMD EPYC).", "r²SCAN relaxation of the glass in our DFT code, 6 runs (101 atoms): 141 to 811 s each on 16 vCPUs (AMD EPYC, Intel Xeon).", "levels of the glass in our DFT code, once with HSE06 and twice with dielectric-dependent PBE0, 6 runs (101 atoms): 231 to 613 s each on 16 vCPUs (AMD EPYC, Intel Xeon).", "melt and quench of the insulator on the channel with PET-MAD, 10 runs (280 atoms): 1,167 to 1,548 s each on 16 vCPUs (AMD EPYC, Intel Xeon).", "r²SCAN relaxation of the stack in our DFT code, 10 runs (370 atoms): 350 to 778 s each on 16 vCPUs (AMD EPYC, Intel Xeon)."]}